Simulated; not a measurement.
{"formula": "FeGa2GeO6", "space_group": "C2/c", "property": "electric field gradients and quadrupole couplings", "method": {"name": "r²SCAN+U (U = 2.5 eV on Fe)", "program": "dft", "known_error": "In our tests on 74 crystals, none a known magnet or with a U, 83 quadrupole couplings lay typically 10% from the measured ones, but small ones can be far off, and in four salts with nearly degenerate d orbitals Fe's Mössbauer splittings were mostly 1.6 to 3 times too large."}, "notes": ["The gradients are for atoms at rest. Vzz is the tensor's principal value of largest size. A coupling is the size of eQVzz/h, for the isotope's tabulated quadrupole moment Q (Stone, IAEA, INDC(NDS)-0833, 2021). A site's number counts its element's sites in the structure's order.", "The gradients are those of the magnetic state, whose order, uneven filling of the orbitals or slight distortion can give a site a gradient or an asymmetry that the structure's symmetry forbids. Where it makes a site's atoms differ, the largest is given. An NQR line leaves out the hyperfine field of that order, which would split it.", "The remaining notes are on the crystal's structure and ground state.", "In our tests on oxides, the gap in r²SCAN with a U missed measured ones by 0.5 eV on average, and was about as often too wide as too narrow.", "r²SCAN+U can choose the wrong magnetic order, or give one to a crystal that really has none."], "caution": "Some of these results are doubtful; see the notes after them.", "structure": {"cell": {"a": 9.364, "b": 8.899, "c": 5.169, "beta": 97.28}, "sites": [["Fe", "4e", 0, 0.0843, 0.25], ["Ga", "8f", 0.186, 0.4023, 0.2931], ["Ge", "4e", 0, 0.7315, 0.25], ["O", "8f", 0.1028, 0.2572, 0.0789], ["O", "8f", 0.1165, 0.1073, 0.6374], ["O", "8f", 0.129, 0.4151, 0.6289]], "relaxed_in": "r²SCAN+U (U = 2.5 eV on Fe)", "starting_structure": "a calculated one from the Alexandria database"}, "values": {"sites": {"Fe": {"Vzz_1e21_V_per_m2": 16.9, "asymmetry": 0.13}, "Ga": {"Vzz_1e21_V_per_m2": -5.57, "asymmetry": 0.82, "Vzz_axis": "at 29° to its shortest bond (to O)", "isotope": "69Ga", "quadrupole_coupling_size_MHz": 23.0, "highest_NQR_line_MHz": 12.7}, "Ge": {"Vzz_1e21_V_per_m2": -7.32, "asymmetry": 0.11, "isotope": "73Ge", "quadrupole_coupling_size_MHz": 34.7, "highest_NQR_line_MHz": 5.78}, "O1": {"Vzz_1e21_V_per_m2": 9.98, "asymmetry": 0.88, "isotope": "17O", "quadrupole_coupling_size_MHz": 6.18, "highest_NQR_line_MHz": 1.67}, "O2": {"Vzz_1e21_V_per_m2": 6.5, "asymmetry": 0.86, "isotope": "17O", "quadrupole_coupling_size_MHz": 4.02, "highest_NQR_line_MHz": 1.09}, "O3": {"Vzz_1e21_V_per_m2": -11.1, "asymmetry": 0.22, "isotope": "17O", "quadrupole_coupling_size_MHz": 6.89, "highest_NQR_line_MHz": 2.05}}}, "ground_state": {"method": "r²SCAN+U", "program": "dft", "energy_above_hull_meV_per_atom": 30, "magnetic_order": "antiferromagnetic", "kind_of_order_is_decided_in_this_method": false}, "notes_on_the_results": {"notes": ["By Löwdin's projections, Ga's p orbital along the axis of Vzz holds 0.44 electrons, and the two across it 0.41 each on average. These counts move charge from anions to cations, so they compare only between sites with like neighbours, and to about 0.03 electron. In our tests an imbalance of under 0.2 electron followed the gradient poorly.", "Where the asymmetry is near 1, Vzz's sign and axis say little.", "The remaining notes are on the crystal's structure and ground state.", "The magnetic order is undecided, since the lowest states are too close to rank with confidence.", "The gap depends on the order: in r²SCAN+U and on the same k-points, another state, with a net moment of 4.0 μB per formula unit, has a gap that is 0.05 eV narrower.", "The electrons with a U may settle in several states, and this is the lowest that a search found in this cell."]}, "run_times": {"this_property": ["r²SCAN+U single point with electric field gradients (40 atoms, 96 k-points, spin-polarised): 70 s on 16 vCPUs (AMD EPYC).", "r²SCAN+U single point (40 atoms, 96 k-points, spin-polarised): 74 s on 16 vCPUs (AMD EPYC).", "Together these used 38 vCPU-minutes."]}}